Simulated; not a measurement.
{"title": "H• breaking the Si–Si back bond of (*Si)₂SiCl₂, on Si(100)-(2×1), with one Cl on each dimer atom (after 1 Cl₂)", "sort": "a radical's attack on a back bond", "process": "chemical etching, by neutral molecules or atoms in a vacuum, with no ions, light or solvent", "equation": "(*Si)₂SiCl₂ + H(g) → (*Si)SiHCl₂ + *Si•", "notation": "A star marks an atom that is bound to the rest of the solid, a dot a dangling bond, and (g) one molecule or atom in the gas.", "surface": "Si(100)-(2×1), with one Cl on each dimer atom. The surface had already been through (*Si)₂(*SiCl)SiCl + Cl₂(g) → (*Si)₂SiCl₂ + *SiCl₂. Each earlier step gave the lowest such product that a search found, whatever its barrier.", "molecules": ["H, hydrogen atom"], "series": [{"series": "A radical breaks one of a surface atom's bonds (the surface: Si(100)-(2×1), with one Cl on each dimer atom; the site: 1; the bond: to *Si (a back bond); the atom's end groups: Cl₂; the atom's bonds to the solid: 2; the atom that the radical attacks: the reacting one; the earlier steps: 1 × Cl₂)", "what_changes": "the etchant", "here": "H"}, {"series": "A radical breaks one of a surface atom's bonds (the etchant: H; the atom's end groups: Cl₂; the atom's bonds to the solid: 2; the atom that the radical attacks: the reacting one; the earlier steps: 1 × Cl₂; the kind of bond: one to the solid)", "what_changes": "the surface and its site, and where an atom has unlike bonds the one that breaks", "here": "Si(100)-(2×1), with one Cl on each dimer atom; site 1; (*Si)₂SiCl₂; bond to *Si (a back bond)"}, {"series": "A radical breaks one of a surface atom's bonds (the etchant: H; the surface: Si(100)-(2×1), with one Cl on each dimer atom; the site: 1; the atom's end groups at first: Cl; the atom that the radical attacks: the reacting one; the kind of bond: one to the solid; the earlier steps' gas: Cl₂)", "what_changes": "the number of earlier steps on that atom, and where an atom has unlike bonds the one that breaks", "here": "1, (*Si)₂SiCl₂, bond to *Si (a back bond)"}, {"series": "A radical breaks one of a surface atom's bonds (the etchant: H; the surface: Si(100)-(2×1), with one X on each dimer atom; the site: 1; the bond: to *Si (a back bond); the atom's end groups: X₂; the atom's bonds to the solid: 2; the atom that the radical attacks: the reacting one; the earlier steps: 1 × X₂)", "what_changes": "the halogen X", "here": "Cl"}], "method": {"slab": "The slab was cut from the bulk crystal, with 7 atomic layers and an H-capped back. The lowest 2 layers and their H are held. For this record DFT relaxed all but the 32 held atoms of the slab's 82 (Si₅₆H₁₆Cl₁₀), in a periodic cell of 10.87 by 10.87 Å at 90° (1.18 nm²) that is 25 Å high.", "dft": "Plane-wave PAW DFT, with a cutoff of 510 eV (around which the plane waves fade out), a 2×2 mesh of k-points shifted from Γ by 0.5 and 0.5 of a step, Gaussian smearing of 0.01 eV and a dipole correction. Each gas is one molecule in a box, at the same cutoff. Structures were converged on r²SCAN+rVV10's own forces, to 0.03 eV/Å unless a doubt says otherwise, by our optimiser, in which a learned potential only chooses the next point. Each energy is then a single point with a search for lower electronic states, magnetic ones included. The values in HSE06-D3(BJ), rev-vdW-DF2, RPBE and ωB97M-V are such single points on r²SCAN+rVV10's structures, and not those methods' own minima or saddles. RPBE has no dispersion term, so can put a state that dispersion binds, as it does a large adsorbed molecule, far too high.", "search": "Paths were searched with the potential PET-MAD (PET-MAD-S 1.6, learned from r²SCAN without spin), with D3(BJ) added. From 2 choices of reacting atoms it relaxed 98 poses with the bonds half made, tried to climb from 5 of them to saddles, and drove the bonds from 26 other starts, and found 2 paths, repeats included. One of the lowest paths was then tried in DFT. A path, or another reaction altogether, may exist. Beside those counts, a second search from 24 new starts, with another learned potential, offered DFT no further path. Paths that begin after some other reaction were refused. Products with no other broken bond were also sought from every side of the bond. In a further try DFT led the etchant to the bond along 5 open lines, which PET-MAD had helped to choose. On a line, one of the etchant's atoms was held near points 0.2 Å apart while the rest relaxed roughly, and was then let go. Saddles were sought freely from the humps of any line that ended as asked. Of 5 starts, 5 gave the step's new bonds with no other change, and none took the etchant to another atom or bond. On 5 lines of the former, the saddle that was found led elsewhere. That gave no whole path that could be used.", "zero_point_terms": "They are harmonic, from the vibrations of 9 atoms at and around the reacting bonds, with all the others held.", "warnings": "The optimiser's points go through the program's interface for dynamics, which can warn of a trajectory's energy whenever the search jumps to an unrelated structure. A real change of electronic state at a given structure shows against its single point, and is then listed as a doubt."}, "known_errors": ["For five abstractions of H from silanes and germane by H or Br atoms in the gas, whose measured activation energies are 0.03 to 0.22 eV, r²SCAN+rVV10 and HSE06-D3(BJ) gave no barrier, and CCSD(T) on r²SCAN+rVV10's paths was 67% too low, so all missed our mark. The highest step of one atom's removal didn't predict the measured activation energies of eight whole etches of Si and SiO₂, and missed our mark. Three of those, all by halogens or their atoms, had a stage for which no path to a stable product was found, and the other five were off by 0.8 eV on average (about 80%).", "In a random 44 steps with a whole barrier, a harder search from another seed moved that by a mean 0.04 eV (3%), and lowered no highest saddle by over 0.05 eV, but in two it found only a barrier 0.3 or 0.5 eV (5 or 48%) higher. Of eight with a partial or stray path, it lowered one by 1.05 eV (75% of those barriers' mean). Of 11 with no barrier, it gave a saddle in one. ", "Energies are electronic ones, extrapolated to no smearing, with no zero-point, thermal or entropy terms and no spin–orbit coupling. They hold for this slab and coverage, and the slab's size wasn't varied for this case.", "A surface that earlier steps prepared may not be in its lowest form. ", "So the lack of a path doesn't show that this step is hard."], "doubts": ["Semilocal DFT spreads an unpaired electron too widely, which usually lowers a radical's barriers, and can remove them.", "Some of these results are doubtful; see the notes after them."], "reacting_bonds": {"mechanism_searched": "The radical binds to the reacting Si atom, and the bond parts. An attack on the bond's other atom is another step.", "where_the_product's_search_began": "directly", "bonds_to_form": ["Si49–H83"], "bonds_to_break": ["Si49–Si48"]}, "values": [{"quantity": "barrier", "definition": "No path was found.", "eV": null}, {"quantity": "adsorption energy", "definition": "The energy of the adsorbed complex less that of the reactants apart. It's negative where the gas binds, before it reacts. Only places near the reacting sites were searched.", "eV": {"r²SCAN+rVV10": -0.07, "HSE06-D3(BJ)": -0.02, "rev-vdW-DF2": -0.09, "RPBE": -0.01}, "agreement": "The slab's 3 methods with dispersion agree on the sign, and span 0.07 eV.", "zero_point_term_to_add_eV": {"r²SCAN+rVV10": 0.02}}, {"quantity": "reaction energy", "definition": "The energy of the surface after the step less that of the reactants apart. It's negative where the step releases energy.", "eV": {"r²SCAN+rVV10": -2.39, "HSE06-D3(BJ)": -2.27, "rev-vdW-DF2": -2.33, "RPBE": -2.21}, "agreement": "The slab's 3 methods with dispersion agree on the sign, and span 0.12 eV, or 5% of r²SCAN+rVV10's value. RPBE, without dispersion, has the same sign as r²SCAN+rVV10.", "zero_point_term_to_add_eV": {"r²SCAN+rVV10": 0.22}}], "notes": ["HSE06-D3(BJ)'s values are less sure, since the program warned of the surface after the step (dispersion reference change)."], "states": {"about": "All of these are r²SCAN+rVV10's, unless a key names another method. An atom's number is its place in the cell, and a bonded neighbour is any atom within about 1.3 times the sum of the covalent radii, which at a saddle can be a mere contact. Energies count from the surface before the step, with any arriving gas far away. Stiff vibrations are the harmonic ones above 1300 cm⁻¹, of the atoms around the reacting bonds alone. Bader's charges are left out where their basins were doubtful, and on a slab with covalent bonds between like atoms, where their signs can mislead. Löwdin's are on another scale, and are too positive by the electrons that their orbitals miss, as their mean shows. Atoms' moments are Hirshfeld's. A slab's gap and edges are those of the whole thin slab at its k-points, surface states and underside included, so they aren't the material's own. Those points omit Γ, so they can overstate even the slab's gap, and serve only to compare states. The dipole is the whole cell's, and is positive where its positive end is on top.", "in_order": [{"state": "the surface before the step", "is": "a minimum", "lengths_Å": {"Si49–Si48": 2.41}, "bonded_neighbours_Å": {"Si48": "Si36 2.34, Si56 2.37, Si49 2.41, Si33 2.43", "Si49": "Cl73 2.04, Cl81 2.11, Si41 2.33, Si48 2.41"}, "loewdin_charges_e": {"Si48": 0.0, "Si49": 0.63, "mean of all atoms": 0.04}, "gap_eV": {"r²SCAN+rVV10": 1.61, "HSE06-D3(BJ)": 2.06}, "band_edges_from_the_vacuum_eV": {"r²SCAN+rVV10": {"highest_filled": -6.18, "lowest_empty": -4.57}, "HSE06-D3(BJ)": {"highest_filled": -6.51, "lowest_empty": -4.45}}, "dipole_e_Å": -0.63}, {"state": "the arriving gas", "is": "an atom of H", "bonded_neighbours_Å": {"H83": "none"}, "loewdin_charges_e": {"H83": 0.0, "mean of all atoms": 0.0}, "moments_muB": {"molecule": 1.0, "H83": 1.0}}, {"state": "the adsorbed complex", "is": "a minimum off the path, the lowest that was found with the gas whole, which may lie at another site", "energy_eV": -0.07, "lengths_Å": {"H83–Cl78": 3.03, "H83–Cl80": 3.11}, "bonded_neighbours_Å": {"Cl78": "Si54 2.06", "Cl80": "Si56 2.06", "H83": "none"}, "loewdin_charges_e": {"Cl78": -0.19, "Cl80": -0.19, "H83": -0.01, "mean of all atoms": 0.04}, "moments_muB": {"cell": 1.0, "H83": 0.91}, "gap_eV": {"r²SCAN+rVV10": 1.49, "HSE06-D3(BJ)": 1.94}, "dipole_e_Å": -0.65}, {"state": "the surface after the step", "is": "a minimum", "energy_eV": -2.39, "lengths_Å": {"Si49–H83": 1.48, "Si49–Si48": 3.94}, "stiff_vibrations_per_cm": [2223], "bonded_neighbours_Å": {"Si48": "Si36 2.31, Si56 2.33, Si33 2.34", "Si49": "H83 1.48, Cl81 2.04, Cl73 2.07, Si41 2.38", "H83": "Si49 1.48"}, "loewdin_charges_e": {"Si48": 0.02, "Si49": 0.76, "H83": -0.09, "mean of all atoms": 0.04}, "moments_muB": {"cell": -1.0, "Si48": -0.48}, "gap_eV": {"r²SCAN+rVV10": 0.9, "HSE06-D3(BJ)": 1.23}, "band_edges_from_the_vacuum_eV": {"r²SCAN+rVV10": {"highest_filled": -5.6, "lowest_empty": -4.7}, "HSE06-D3(BJ)": {"highest_filled": -5.83, "lowest_empty": -4.6}}, "dipole_e_Å": -0.6}]}, "structures": {"about": "Positions in Å of the reacting groups and the atoms that hold them, with the vacuum along +z. The minima and saddles are r²SCAN+rVV10's. The slab is periodic in its plane, so two bonded atoms may be printed a cell apart.", "the surface before the step": "Si33 0.06 5.39 12.54; Si36 2.80 2.68 12.29; Si41 4.10 6.95 13.67; Si48 1.58 3.98 13.81; Si49 2.93 5.52 15.08; Si56 0.58 2.18 14.97; Cl73 1.41 6.08 16.32; Cl81 4.51 5.47 16.48", "the surface after the step": "Si33 -0.01 5.43 12.43; Si36 2.73 2.71 12.21; Si41 4.13 6.83 13.90; Si48 1.38 3.97 13.61; Si49 2.86 6.79 15.92; Si56 0.54 2.22 14.91; Cl73 1.11 5.68 15.90; Cl81 3.59 6.44 17.79; H83 2.48 8.22 15.90"}, "notes_on_the_results": {"doubts": ["The layer is crowded, with a Cl of the reacting atom 2.93 Å from another atom's, and the energies include that strain or its relief."]}, "run_times": ["search for the lowest product with the learned potential PET-MAD and D3(BJ), 3 runs (82 to 83 atoms): 122 to 233 s each on 16 vCPUs (AMD EPYC).", "r²SCAN+rVV10 relaxation, with the learned potential PET-MAD choosing the steps, 9 runs (80 to 83 atoms): 18 to 351 s each on 16 vCPUs (AMD EPYC, Intel Xeon).", "r²SCAN+rVV10 single point, with a search for lower electronic states, 9 runs (80 to 83 atoms): 52 to 453 s each on 16 vCPUs (AMD EPYC, Intel Xeon).", "r²SCAN+rVV10 relaxation of a molecule in the DFT code, with the learned potential PET-MAD choosing the steps, 2 runs (1 to 2 atoms): 10 to 36 s each on 8 vCPUs (AMD EPYC).", "r²SCAN+rVV10 single point of a molecule in the DFT code, with a search for lower electronic states, 2 runs (1 to 2 atoms): 13 to 39 s each on 8 vCPUs (AMD EPYC).", "relaxations with the learned potential PET-MAD and D3(BJ) (82 atoms): 205 s on 8 vCPUs (AMD EPYC).", "search for the step's paths with the learned potential PET-MAD and D3(BJ), 2 runs (83 atoms): 2,700 to 4,521 s each on 16 vCPUs (AMD EPYC, Intel Xeon).", "starts for a second search with the learned potential PET-MAD and D3(BJ), 2 runs (83 atoms): 216 to 225 s each on 8 vCPUs (AMD EPYC).", "searches for saddles and their ends with a learned potential, and not DFT, 2 runs (83 atoms): 64 to 87 s each on one shared H100.", "r²SCAN+rVV10 search for saddles and their ends in the DFT code, with the learned potential PET-MAD choosing the steps, 2 runs (83 atoms): 908 to 1,869 s each on 16 vCPUs (Intel Xeon).", "rev-vdW-DF2 single point of a molecule in the DFT code, with a search for lower electronic states (1 atoms): 11 s on 8 vCPUs (AMD EPYC).", "RPBE single point of a molecule in the DFT code, with a search for lower electronic states (1 atoms): 8 s on 8 vCPUs (AMD EPYC).", "HSE06-D3(BJ) single point of a molecule in the DFT code, with a search for lower electronic states (1 atoms): 8 s on 8 vCPUs (AMD EPYC).", "rev-vdW-DF2 single point, with a search for lower electronic states, 4 runs (82 to 83 atoms): 31 to 135 s each on 16 vCPUs (AMD EPYC, Intel Xeon).", "RPBE single point, with a search for lower electronic states, 4 runs (82 to 83 atoms): 25 to 100 s each on 16 vCPUs (AMD EPYC, Intel Xeon).", "HSE06-D3(BJ) single point, with a search for lower electronic states, 4 runs (82 to 83 atoms): 13 to 18 s each on one H200.", "r²SCAN+rVV10 force constants by finite differences in the DFT code, 5 runs (82 to 83 atoms): 240 to 1,040 s each on 16 vCPUs (AMD EPYC).", "r²SCAN+rVV10 force constants by finite differences in the DFT code (1 atoms): 29 s on 8 vCPUs (AMD EPYC).", "ωB97M-V single point, with a search for lower electronic states (83 atoms): 30 s on one H200.", "search for open lines to the bond with the learned potential PET-MAD and D3(BJ) (83 atoms): 372 s on 16 vCPUs (AMD EPYC).", "r²SCAN+rVV10 search for a direct attack in the DFT code, with the learned potential PET-MAD choosing the steps, 5 runs (83 atoms): 1,368 to 3,766 s each on 16 vCPUs (Intel Xeon).", "search for an intact product with the learned potential PET-MAD and D3(BJ) (83 atoms): 407 s on 16 vCPUs (AMD EPYC)."]}